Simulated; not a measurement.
{"step": "HfCpCl3* + SiI3* → HfCpCl2* + SiClI3*", "abbreviations": {"Cp": "cyclopentadienyl, C5H5"}, "face": "HfSi(210)", "about": "Part of a network of reactions for the thermal atomic layer deposition of HfSi on itself. The slab was cut from the crystal at rev-vdW-DF2's lattice (a = 6.878, b = 3.778, c = 5.234 Å), and is 6.0 Å thick, with its lowest 42% of atoms held and Si outermost. In rev-vdW-DF2 it had the lowest surface energy of 39 endings of 9 low-index faces that aren't polar, each in its smallest cell, at chemical potentials midway between those of the film's equilibria with its two neighbouring solids. In rev-vdW-DF2's tests of this slab with Cl, CO and an adatom, a finer k-mesh than the energies' moved an energy of adsorption by up to 0.004 eV (0.2%), a wider cell (where the site was the same) by 0.009 eV (0.5%), and more held layers by 0.07 eV (4.1%), where the percentages are of those energies' mean size.", "method": "Plane-wave PAW DFT in our DFT code. rev-vdW-DF2 made the structures and vibrations, from starts that learned potentials proposed, and r²SCAN+rVV10, optB88-vdW and RPBE are single points on those structures. optB88-vdW is close kin to rev-vdW-DF2, so their agreement shows little, and RPBE has no dispersion, so it binds large fragments too weakly. A star marks what is adsorbed. Each fragment is alone in its cell on a clean face, where a film that grows is crowded and rough. Energies are electronic, with no zero-point energy unless they say so. The slab is Hf48Si48, with its lowest 40 atoms held, in a cell of 2.14 nm² by 25 Å, with a dipole correction. Its k-mesh is 2×2 shifted for structures and 2×2 shifted for energies, which are extrapolated from a Gaussian smearing of 0.2 eV. Each energy had a search for lower electronic states. rev-vdW-DF2's also tested for a magnet, and the other methods have spin only where it found one. Wavenumbers are with the slab held still, so by the reduced mass the stretch of a bond to one of its atoms is too low, by up to about half where that atom is much the lighter. Reactants and products are each at their lowest found, and apart, from runs that aren't among those timed here. For a metal complex that any cycle doses, a whole silane, H2, O2, O3 and N2O, that is only among the forms in which it lands from the gas. Atoms count as bonded within 1.22 times the sum of their covalent radii plus 0.1 Å, and hollows of different stacking aren't told apart.", "search": "The learned potential PET-MAD began 36 scans and 80 guesses with the bonds half made, and refined the lowest, which it also tried at 24 other places. Another learned potential climbed from 32 copies of the lowest tops. DFT tried 3 of the lowest paths, and a lower one may exist. Moves between sites and conformers are taken to be faster than the step. One calculator jumped between all these structures, which is the likely cause of any warning on its trajectory's energy.", "known_errors": ["Against 15 barriers of small molecules on Ru, Rh, Ir and NiAl, derived from measurements (three are those of functionals that match molecular beams, one of them RPBE), the mean absolute error was 0.41 eV (46% of the mean size) in rev-vdW-DF2, 0.50 (55%) in r²SCAN+rVV10, 0.35 (39%) in optB88-vdW and 0.16 (18%) in RPBE. On average rev-vdW-DF2 put the 7 from the gas 0.56 eV (77%) too low, the 5 splittings on the surface 0.29 eV (31%) too low and the 3 recombinations 0.28 eV (22%) too high. In rev-vdW-DF2, 29 differences between them of over 0.2 eV (0.87 on average) were 58% off, and 86% had the right sign. So rev-vdW-DF2 missed our pass mark (0.2 eV and 25%, with differences under 50% off and 85% right in sign). RPBE met it. Trends between faces are barely tested. No measured case had a halogen, a precursor or a large ligand, or was on Mo or a silicide.", "In all 26 whole reactions that were checked against tabulated enthalpies (of metal halides, carbonyls and RuO₄), all four methods put the way from the gaseous precursor to the film too far uphill, by a mean 1.6 to 1.9 eV a molecule (47% to 57% of the mean size). Their spread doesn't show this error, and how it's shared among the steps is unknown.", "A random 162 steps were searched again on PET-MAD alone, about three times as hard and from another seed. In rev-vdW-DF2 its top was over 0.1 eV lower (about 14% of a typical barrier) in 24, and that much higher in 11. Only 10 of the lower ones were converged saddles that lead to the products, and those were at most 0.5 eV lower.", "As a test of the program alone, VASP made r²SCAN+rVV10 single points on the same structures for 1099 steps of smaller fragments without spin. Its barriers differed from our DFT code's by a mean 0.004 eV (0.6% of their mean size), and by at most 0.03."], "outcome": "The top is a saddle that was converged on DFT's forces, with a negative curvature along its mode. DFT relaxations from its two sides gave the structures before and after it. Those could stop at 0.05 eV/Å, so either may be a shelf and no true minimum.", "top_above_the_reactants_eV": {"rev-vdW-DF2": 1.83, "r²SCAN+rVV10": 1.89, "optB88-vdW": 1.8, "RPBE": 1.4, "range": "0.49 eV, 28% of their mean size (0.09 eV without RPBE)"}, "reaction_energy_eV": {"rev-vdW-DF2": 0.33, "r²SCAN+rVV10": 0.4, "optB88-vdW": 0.43, "RPBE": 0.52, "range": "0.19 eV, 45% of their mean size (0.10 eV without RPBE)", "signs": "agree"}, "rates": {"about": "By transition-state theory, at kT/h over the highest in free energy of the top and the two sides, with no tunnelling, diffusion or count of equivalent paths. Where two fragments meet, a constant is per site, and is to be multiplied by both coverages. The adsorbate's atoms vibrate harmonically on a rigid slab, with imaginary modes and those under 50 cm⁻¹ raised to that, which understates the entropy of what is loosely bound.", "°C": [200, 300, 400], "forward": {"rev-vdW-DF2_zero_point_change_to_the_top_eV": -0.03, "rev-vdW-DF2_prefactor_over_the_top_at_300_°C_per_s": "2.5e+13", "log10_rate_constant_per_s": {"rev-vdW-DF2": [-5.8, -2.5, -0.1], "r²SCAN+rVV10": [-6.5, -3.0, -0.5], "optB88-vdW": [-5.6, -2.2, 0.1], "RPBE": [-1.3, 1.3, 3.1], "range": [5.2, 4.3, 3.6], "range_without_RPBE": [0.9, 0.8, 0.6]}}, "backward": {"rev-vdW-DF2_zero_point_change_to_the_top_eV": -0.01, "rev-vdW-DF2_prefactor_over_the_top_at_300_°C_per_s": "7.6e+12", "log10_rate_constant_per_s": {"rev-vdW-DF2": [-3.1, -0.3, 1.7], "r²SCAN+rVV10": [-2.9, -0.2, 1.8], "optB88-vdW": [-1.7, 0.9, 2.7], "RPBE": [3.6, 5.2, 6.4], "range": [6.7, 5.5, 4.7], "range_without_RPBE": [1.4, 1.2, 1.0]}}}, "in_rev-vdW-DF2": {"apart": {"HfCpCl3*": "Hf to 3 Hf and 2 Si; Cl to 1 Hf (×3)", "SiI3*": "I to 1 Hf (×3); Si to 1 Si", "HfCpCl2*": "Hf to 3 Hf and 2 Si; Cl to 1 Hf (×2)", "SiClI3*": "Cl to 2 Hf; Si to 1 Si; I to 2 Hf (×2); I to 1 Hf"}, "along_the_path": {"before": {"eV_against_the_top_on_the_structures_mesh": -1.35, "parting_Hf1–Cl13_Å": 2.63, "forming_Cl13–Si16_Å": 4.11, "bonded": "Hf to 1 Hf and 1 Si; Cl to 1 Hf (×2); I to 1 Hf; Si to 1 Si; I to 2 Hf (×2)"}, "top": {"eV_against_the_top_on_the_structures_mesh": 0.0, "parting_Hf1–Cl13_Å": 3.31, "forming_Cl13–Si16_Å": 2.63, "bonded": "Hf to 1 Hf and 1 Si; Cl to 1 Hf (×2); I to 1 Hf; Si to 1 Si; I to 2 Hf"}, "after": {"eV_against_the_top_on_the_structures_mesh": -0.01, "parting_Hf1–Cl13_Å": 3.69, "forming_Cl13–Si16_Å": 2.46, "bonded": "Hf to 1 Hf and 1 Si; Cl to 1 Hf (×2); I to 1 Hf; Si to 1 Si; I to 2 Hf"}}, "at_the_top": {"bonds_to_the_slab_Å": {"Hf1–Si(s)": [2.62], "Hf1–Hf(s)": [3.71], "Cl12–Hf(s)": [2.57], "Cl13–Hf(s)": [2.54], "I15–Hf(s)": [2.92], "Si16–Si(s)": [2.77], "I18–Hf(s)": [2.99, 3.24]}, "own_bonds_Å": {"Hf1–C2": 2.48, "Hf1–C4": 2.51, "C2–C4": 1.42, "Hf1–C6": 2.52, "C4–C6": 1.42, "Hf1–C8": 2.5, "C6–C8": 1.42, "Hf1–C10": 2.48, "C2–C10": 1.42, "C8–C10": 1.42, "Hf1–Cl12": 2.48, "Hf1–Cl14": 2.35, "Cl13–Si16": 2.63, "I15–Si16": 2.75, "Si16–I17": 2.58, "Si16–I18": 3.03}, "bader_charge_e": -0.99, "bader_charges_e": {"Hf1": 1.96, "C2": -0.15, "C4": -0.14, "C6": -0.14, "C8": -0.2, "C10": -0.18, "Cl12": -0.66, "Cl13": -0.67, "Cl14": -0.61, "I15": -0.43, "Si16": 0.77, "I17": -0.42, "I18": -0.48}, "work_function_eV": {"clean": 4.4, "with_it": 4.6}, "d_band_centre_of_the_bonded_atoms_when_clean_eV": 1.39, "largest_move_of_a_slab_atom_Å": 0.22, "wavenumbers_cm-1": "50i 14 25 27 28 32 41 53 53 60 62 66 81 86 94 102 105 112 126 131 141 194 222 224 260 264 275 282 293 339 595 599 805 809 820 831 833 897 905 1005 1007 1052 1056 1120 1246 1354 1357 1421 1424 3058 3127 3137 3148 3155", "structure_Å": "Hf1 0.00 0.00 2.44; C2 -0.67 -1.56 4.25; H3 -1.65 -1.42 4.69; C4 0.54 -0.94 4.70; H5 0.62 -0.25 5.53; C6 1.59 -1.36 3.84; H7 2.63 -1.05 3.91; C8 1.04 -2.23 2.86; H9 1.60 -2.73 2.07; C10 -0.36 -2.36 3.12; H11 -1.05 -2.98 2.56; Cl12 2.11 1.30 2.30; Cl13 -3.15 -0.99 2.16; Cl14 -1.24 1.74 3.41; I15 -5.74 2.21 2.57; Si16 -5.72 -0.54 2.48; I17 -5.73 -0.90 5.03; I18 -6.94 -3.27 2.00; Hf(s) 2.19 1.27 -0.27; Si(s) -0.44 0.35 -0.13; Hf(s) -2.39 -1.47 -0.22; Hf(s) -6.04 2.23 -0.34; Si(s) -6.92 -0.36 -0.01; Hf(s) -5.44 -2.77 -0.83; Hf(s) -8.64 -2.43 -0.31"}}, "notes": ["Whatever has over nine atoms other than H is in a wider cell than the rest. Each energy is taken against its own cell's clean slab."], "doubts": ["Some of these results are doubtful; see the notes after them."], "notes_on_the_results": {"doubts": ["SiClI3* has a pose 0.42 eV lower in rev-vdW-DF2 that counts as broken, though its Si–I distance is only 3.28 Å, so its energy depends on where a bond is taken to end."]}, "run_times": ["a search for a fragment's poses with the learned potential PET-MAD (110 atoms): 1,061 s on 16 vCPUs (AMD EPYC).", "a search for a step's saddles with the learned potential PET-MAD (114 atoms): 3,557 s on 16 vCPUs (AMD EPYC).", "rev-vdW-DF2 search for a saddle and its ends in our DFT code, with the learned potential PET-MAD choosing the steps, 2 runs (114 atoms): 3,288 to 4,547 s each on 16 vCPUs (Intel Xeon).", "rev-vdW-DF2 relaxation of a slab in our DFT code (96 atoms): 89 s on 16 vCPUs (AMD EPYC).", "rev-vdW-DF2 single point on a slab in our DFT code, with a search for lower electronic states, 3 runs (96 to 114 atoms): 130 to 369 s each on 16 vCPUs (AMD EPYC, Intel Xeon).", "r²SCAN+rVV10 single point on a slab in our DFT code, with a search for lower electronic states, 2 runs (96 to 114 atoms): 292 to 327 s each on 16 vCPUs (AMD EPYC, Intel Xeon).", "optB88-vdW single point on a slab in our DFT code, with a search for lower electronic states, 2 runs (96 to 114 atoms): 88 to 138 s each on 16 vCPUs (AMD EPYC, Intel Xeon).", "RPBE single point on a slab in our DFT code, with a search for lower electronic states, 2 runs (96 to 114 atoms): 66 to 110 s each on 16 vCPUs (AMD EPYC).", "searches for saddles and their ends with a learned potential, and not DFT (114 atoms): 35 s on one shared H100.", "rev-vdW-DF2 force constants of an adsorbate by finite differences in our DFT code, 3 runs (114 atoms): 2,063 to 2,656 s each on 16 vCPUs (AMD EPYC, Intel Xeon)."]}